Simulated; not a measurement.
{"formula": "Na14Cd2O9", "space_group": "P-3", "property": "elastic stiffness", "method": {"name": "r²SCAN, from the stresses under strains of about 1% with the atoms relaxed, at 0 K", "program": "dft", "known_error": "In our tests of r²SCAN on semiconductors and insulators without moments, the bulk modulus was typically 6% from the measured one (167 crystals), and the shear modulus 4%, mostly too high (57)."}, "notes": ["The constants are the independent ones, in Voigt's notation, with x along a and y in the plane of a and b.", "The first three moduli are a polycrystal's, as Hill's means of Reuss's and Voigt's bounds, and they give the sound speeds and the Debye temperature. The hydrostatic bulk modulus is a single crystal's, in the limit of zero pressure. The minimum conductivity is Cahill's estimate of what vibrations alone would carry in the same solid fully disordered, at high temperature, and isn't the crystal's.", "An elastically stable crystal can still have unstable vibrations.", "The remaining notes are on the crystal's structure and ground state.", "The gap of an oxide of Zn, Cd, In or tetravalent Sn in r²SCAN is often half the real one."], "values": {"bulk_modulus_GPa": 55.9, "shear_modulus_GPa": 29.9, "young_modulus_GPa": 76.2, "poisson_ratio": 0.27, "elastically_stable": true, "elastic_constants_GPa": {"C11": 97.4, "C12": 33.8, "C13": 38.3, "C33": 87.4, "C44": 30.9, "C14": -0.2, "C15": -2.7}, "density_g_per_cm3": 3.12, "hydrostatic_bulk_modulus_GPa": 55.9, "bulk_modulus_bounds_GPa": [55.9, 55.9], "shear_modulus_bounds_GPa": [29.7, 30.2], "universal_anisotropy_index": 0.08, "bulk_over_shear_modulus": 1.87, "young_moduli_along_x_y_z_GPa": [76.7, 76.7, 65.0], "linear_compressibilities_along_x_y_z_per_TPa": [5.75, 5.75, 6.4], "longitudinal_sound_speed_km_per_s": 5.54, "transverse_sound_speed_km_per_s": 3.1, "mean_sound_speed_km_per_s": 3.45, "debye_temperature_K": 419, "minimum_lattice_thermal_conductivity_W_per_m_K": 1.1}, "structure": {"cell": {"a": 6.728, "c": 9.374}, "sites": [["Na", "2c", 0, 0, 0.2539], ["Na", "6g", 0.0411, 0.3583, 0.0922], ["Na", "6g", 0.0609, 0.6867, 0.4094], ["Cd", "2d", "1/3", "2/3", 0.7403], ["O", "1a", 0, 0, 0], ["O", "2d", "1/3", "2/3", 0.9753], ["O", "6g", 0.0388, 0.6947, 0.6598]], "relaxed_in": "r²SCAN", "starting_structure": "a calculated one from the Materials Project"}, "ground_state": {"method": "r²SCAN", "program": "dft", "energy_above_hull_meV_per_atom": 2, "magnetic_order": "none"}, "run_times": {"this_property": ["r²SCAN relaxation in a fixed cell for the elastic constants, 5 runs (25 atoms, 48 k-points): from 7 s (1 step) to 20 s (4 steps) on 16 vCPUs (AMD EPYC), summing to 81 s."]}}